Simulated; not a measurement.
{"formula": "Ba8RhAs3Br4", "space_group": "R-3m", "property": "electric field gradients and quadrupole couplings", "method": {"name": "r²SCAN+rVV10", "program": "dft", "known_error": "In our tests on 74 crystals, 83 quadrupole couplings of various elements lay typically 10% from the measured ones, and within 25% four times in five, though small ones can be far off."}, "notes": ["The gradients are for atoms at rest. Vzz is the tensor's principal value of largest size. A coupling is the size of eQVzz/h, for the isotope's tabulated quadrupole moment Q (Stone, IAEA, INDC(NDS)-0833, 2021). A site's number counts its element's sites in the structure's order.", "The remaining notes are on the crystal's structure and ground state.", "In our tests on compounds of Rh, Ir, Pd, Pt or Au with oxygen or a halogen, the gap in r²SCAN+rVV10 was typically 30 to 50% narrower than HSE06's, which may itself be too wide."], "caution": "Some of these results are doubtful; see the notes after them.", "structure": {"cell": {"a": 9.37, "c": 23.418}, "sites": [["Ba", "6c", 0, 0, 0.2593], ["Ba", "18h", 0.162, 0.838, 0.0714], ["Rh", "3a", 0, 0, 0], ["As", "9e", 0.5, 0, 0], ["Br", "3b", 0, 0, 0.5], ["Br", "9d", 0.5, 0, 0.5]], "relaxed_in": "r²SCAN+rVV10", "starting_structure": "a calculated one from the Alexandria database"}, "values": {"sites": {"Ba1": {"Vzz_1e21_V_per_m2": 3.42, "asymmetry": 0.0, "isotope": "137Ba", "quadrupole_coupling_size_MHz": 19.5, "highest_NQR_line_MHz": 9.75}, "Ba2": {"Vzz_1e21_V_per_m2": 6.3, "asymmetry": 0.56, "isotope": "137Ba", "quadrupole_coupling_size_MHz": 36.0, "highest_NQR_line_MHz": 18.9}, "Rh": {"Vzz_1e21_V_per_m2": -0.139, "asymmetry": 0.0}, "As": {"Vzz_1e21_V_per_m2": 3.64, "asymmetry": 0.18, "isotope": "75As", "quadrupole_coupling_size_MHz": 27.4, "highest_NQR_line_MHz": 13.8}, "Br1": {"Vzz_1e21_V_per_m2": -2.65, "asymmetry": 0.0, "Vzz_axis": "along c", "isotope": "79Br", "quadrupole_coupling_size_MHz": 19.8, "highest_NQR_line_MHz": 9.9}, "Br2": {"Vzz_1e21_V_per_m2": -1.48, "asymmetry": 0.88, "Vzz_axis": "at 44° to its shortest bond (to Ba)", "isotope": "79Br", "quadrupole_coupling_size_MHz": 11.0, "highest_NQR_line_MHz": 6.19}}}, "ground_state": {"method": "r²SCAN+rVV10", "program": "dft", "energy_above_hull_meV_per_atom": 0, "magnetic_order": "none"}, "notes_on_the_results": {"notes": ["By Löwdin's projections, Br1's p orbital along the axis of Vzz holds 1.81 electrons, and the two across it 1.81 each on average; Br2's p orbital along the axis of Vzz holds 1.80 electrons, and the two across it 1.81 each on average. These counts move charge from anions to cations, so they compare only between sites with like neighbours, and to about 0.03 electron. In our tests an imbalance of under 0.2 electron followed the gradient poorly.", "Where the asymmetry is near 1, Vzz's sign and axis say little."]}, "run_times": {"this_property": ["r²SCAN+rVV10 single point with electric field gradients (16 atoms, 4×4×4 k-mesh): 24 s on 4 vCPUs (AMD EPYC).", "r²SCAN+rVV10 single point (16 atoms, 4×4×4 k-mesh): 1.8 min on 4 vCPUs (Intel Xeon).", "Together these used 8.9 vCPU-minutes."]}}